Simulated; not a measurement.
{"formula": "YFe2GaC", "space_group": "Cmcm", "property": "magnetic moments under pressure", "method": {"name": "r²SCAN, from cells of slightly less and more volume with the shape and atoms relaxed, at 0 K", "program": "dft", "known_error": "In our tests of r²SCAN on three strongly magnetic metals, the net moment's fall with pressure was within 12% of the measured one in two of them, but three times too small in YFe₂, and in 29 crystals whose d ln m/d ln V was 1 or more, another meta-GGA found no magnetic order in half, and typically differed by a factor of two in the rest."}, "notes": ["The remaining notes are on the crystal's structure and ground state.", "r²SCAN puts the magnetic metals Cr, Fe and Co too low in energy beside many of their compounds, so one that has been made can seem unstable, most of all where that element is among its competing phases.", "r²SCAN can give a metal moments that are too large, or that the real one lacks, and can choose the wrong order."], "values": {"log_moment_slope_with_log_volume": 1.25, "hydrostatic_bulk_modulus_GPa": 126}, "structure": {"cell": {"a": 3.642, "b": 10.804, "c": 7.271}, "sites": [["Y", "4c", 0, 0.4621, 0.25], ["Fe", "8f", 0, 0.1653, 0.054], ["Ga", "4c", 0, 0.7371, 0.25], ["C", "4a", 0, 0, 0]], "relaxed_in": "r²SCAN", "starting_structure": "a calculated one, made by putting other elements into a structure from the Materials Project or the Crystallography Open Database and relaxing it with the learned potential PET-OMat"}, "ground_state": {"method": "r²SCAN", "program": "dft", "energy_above_hull_meV_per_atom": 54, "magnetic_order": "antiferromagnetic"}, "notes_on_the_results": {"notes": ["With 2% less and more volume (steps of 0.02 in ln V), and the shape and atoms relaxed, in the same magnetic order, the pressure changes by +2.65 and −2.40 GPa, which is a bulk modulus of 126 GPa. Each 1% of volume changes a by 0.33%, b by 0.39% and c by 0.28%.", "The integral of the spin density's size, which is 1.07 μB per atom, changes by −2.51% when squeezed and by +2.50% when stretched, so d ln m/d ln V is 1.25."]}, "run_times": {"this_property": ["r²SCAN relaxation in a fixed cell, 8 runs (20 atoms, 300 k-points, spin-polarised): from 34 s (1 step) to 85 s (4 steps) on 16 vCPUs (Intel Xeon), summing to 7.9 min."]}}